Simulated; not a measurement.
{"formula": "YSc4Ru5", "space_group": "P4/mmm", "property": "electric field gradients and quadrupole couplings", "method": {"name": "r²SCAN", "program": "dft", "known_error": "In our tests on 74 crystals, 83 quadrupole couplings of various elements lay typically 10% from the measured ones, and within 25% four times in five, though small ones can be far off."}, "notes": ["The gradients are for atoms at rest. Vzz is the tensor's principal value of largest size. A coupling is the size of eQVzz/h, for the isotope's tabulated quadrupole moment Q (Stone, IAEA, INDC(NDS)-0833, 2021). A site's number counts its element's sites in the structure's order."], "caution": "Some of these results are doubtful; see the notes after them.", "structure": {"cell": {"a": 3.23, "c": 16.203}, "sites": [["Y", "1a", 0, 0, 0], ["Sc", "2g", 0, 0, 0.2064], ["Sc", "2g", 0, 0, 0.4022], ["Ru", "1d", 0.5, 0.5, 0.5], ["Ru", "2h", 0.5, 0.5, 0.11], ["Ru", "2h", 0.5, 0.5, 0.3044]], "relaxed_in": "r²SCAN", "starting_structure": "a calculated one from the Alexandria database"}, "values": {"sites": {"Y": {"Vzz_1e21_V_per_m2": -4.22, "asymmetry": 0.0}, "Sc1": {"Vzz_1e21_V_per_m2": 0.34, "asymmetry": 0.0, "Vzz_axis": "along c", "isotope": "45Sc", "quadrupole_coupling_size_MHz": 1.82, "highest_NQR_line_MHz": 0.389}, "Sc2": {"Vzz_1e21_V_per_m2": 0.25, "asymmetry": 0.0, "Vzz_axis": "along c", "isotope": "45Sc", "quadrupole_coupling_size_MHz": 1.31, "highest_NQR_line_MHz": 0.281}, "Ru1": {"Vzz_1e21_V_per_m2": -1.38, "asymmetry": 0.0, "isotope": "101Ru", "quadrupole_coupling_size_MHz": 15.3, "highest_NQR_line_MHz": 4.59}, "Ru2": {"Vzz_1e21_V_per_m2": 2.08, "asymmetry": 0.0, "isotope": "101Ru", "quadrupole_coupling_size_MHz": 23.2, "highest_NQR_line_MHz": 6.96}, "Ru3": {"Vzz_1e21_V_per_m2": -0.98, "asymmetry": 0.0, "isotope": "101Ru", "quadrupole_coupling_size_MHz": 10.9, "highest_NQR_line_MHz": 3.28}}}, "ground_state": {"method": "r²SCAN", "program": "dft", "energy_above_hull_meV_per_atom": 23, "magnetic_order": "none"}, "notes_on_the_results": {"notes": ["At Sc2, a coarser mesh of k-points changes the gradient by 6%.", "At Y, Ru1, Ru2 and Ru3, a coarser mesh of k-points may change the gradient by up to a quarter, or by 0.04 × 10²¹ V/m² where it is small."]}, "run_times": {"this_property": ["r²SCAN single point with electric field gradients, 2 runs (10 atoms): 10 s (1,176 k-points) and 19 s (2,352 k-points) on 16 vCPUs (AMD EPYC)."]}}